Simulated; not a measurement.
{"formula": "Sr4Bi2O", "space_group": "I4/mmm", "property": "spin–orbit splittings at the band edges", "method": {"name": "r²SCAN with spin–orbit coupling", "program": "dft", "known_error": "In our tests on 11 semiconductors with no atom heavier than tellurium, r²SCAN's split-off energies were typically 5% under the measured ones (in Carrier and Wei, arXiv:cond-mat/0403409), while its gaps are usually too narrow, and its spin splittings have had only one test against measurement (Sakano et al., arXiv:1205.3005)."}, "notes": ["The bands, and so the gap, were made self-consistent with spin–orbit coupling, with no atom moved.", "The crystal has an inversion, which with time reversal keeps every level twofold, so no band's spins are split.", "Coordinates of k are in the reciprocal axes of the conventional cell.", "The remaining notes are on the crystal's structure and ground state.", "Without spin–orbit coupling, the gap in r²SCAN+rVV10 of a compound of Pb, Bi or Po can be far wider than the real one, as it is in PbTe and Bi₂Te₃.", "With spin–orbit coupling a gap in r²SCAN+rVV10 is usually too narrow, so it needn't be nearer the real one than the gap without."], "values": {"r²SCAN_gap_without_the_coupling_eV": 1.25, "r²SCAN_gap_with_the_coupling_eV": 0.74, "valence_top_at": "Γ", "conduction_bottom_at": "zone-boundary point k = (0, 0, 1)", "valence_spin_splitting_meV": 0, "valence_spin_splitting_coefficient_α_eV_Å": 0, "conduction_spin_splitting_meV": 0, "conduction_spin_splitting_coefficient_α_eV_Å": 0}, "structure": {"cell": {"a": 5, "c": 17.447}, "sites": [["Sr", "4c", 0, 0.5, 0], ["Sr", "4e", 0, 0, 0.1669], ["Bi", "4e", 0, 0, 0.361], ["O", "2a", 0, 0, 0]], "relaxed_in": "r²SCAN+rVV10", "starting_structure": "a calculated one from the Open Quantum Materials Database"}, "ground_state": {"method": "r²SCAN+rVV10", "program": "dft", "energy_above_hull_meV_per_atom": 0, "magnetic_order": "none"}, "notes_on_the_results": {"notes": ["Without the coupling, the valence edge at Γ has three levels within 90 meV. With it, the second pair of levels there lies 56 meV lower than the first, and the third 807 meV lower. The closest fit to one threefold level has a split-off energy of 776 meV. That doesn't count as a value, since without the coupling another level lies 691 meV lower, and the coupling here may be strong enough to mingle the two.", "Without the coupling, the conduction edge isn't a threefold level that lies clear of the other bands, so it gets no split-off energy."]}, "run_times": {"this_property": ["r²SCAN single point, 2 runs (7 atoms): 3 s (75 k-points) and 5 s (243 k-points) on 4 vCPUs (AMD EPYC).", "r²SCAN single point with band energies, 4 runs (7 atoms, 75 k-points): from 4 s (bands at 14 k-points) to 11 s (bands at 50 k-points) on 4 vCPUs (AMD EPYC), summing to 23 s.", "r²SCAN+SOC single point with band energies (7 atoms, 75 k-points, with a search for the band edges): 26 s on 16 vCPUs (AMD EPYC).", "Together these used 9.0 vCPU-minutes."]}}